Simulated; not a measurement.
{"formula": "Cs3ScTa2O8", "space_group": "P-3m1", "property": "refractive index and optical absorption", "method": {"name": "r²SCAN by independent particles, moved to HSE06's gap, without excitons, local fields, phonons or spin–orbit coupling", "program": "dft", "known_error": "In our tests on 54 crystals with direct gaps over 1.2 eV, it missed the refractive index measured below the gap by 3% on average, while Abbe numbers were about a quarter too high, and absorption near the edge was often only half the measured."}, "notes": ["The onsets share the error of HSE06's gap. In our tests on 35 oxides of early transition metals to which it gave over 4 eV, HSE06's gap was always wider than the measured one, mostly an edge of absorption, by 1.0 eV on average.", "The remaining notes are on the crystal's structure and ground state.", "In a wide-gap oxide of Ti, V, Nb, Ta, Mo or W, the gap in r²SCAN is typically 0 to 15% below the measured edge of absorption, by our tests."], "structure": {"cell": {"a": 6.128, "c": 8.407}, "sites": [["Cs", "1a", 0, 0, 0], ["Cs", "2d", "1/3", "2/3", 0.2634], ["Sc", "1b", 0, 0, 0.5], ["Ta", "2d", "1/3", "2/3", 0.7101], ["O", "2d", "1/3", "2/3", 0.9251], ["O", "6i", 0.1653, 0.8347, 0.6436]], "relaxed_in": "r²SCAN", "starting_structure": "a guess, made by putting other elements into a known structure and scaling its cell"}, "values": {"refractive_index_at_long_wavelengths": 1.8, "electronic_permittivity": 3.24, "refractive_index_at_589_nm": 1.83, "refractive_index_at_589_nm_by_polarisation": {"across c": 1.82, "along c": 1.83}, "birefringence_at_long_wavelengths": 0.008, "birefringence_at_589_nm": 0.008, "abbe_number": 45, "onset_of_direct_absorption_at_1_per_μm_eV": 6.23, "onset_above_band_gap_eV": 0.16, "onset_of_direct_absorption_at_10_per_μm_eV": 6.62, "direct_absorption_at_589_nm_per_μm": 0, "efficiency_of_an_ideal_solar_cell_0.5_μm_thick_by_direct_absorption_percent": 0.0}, "ground_state": {"method": "r²SCAN", "program": "dft", "energy_above_hull_meV_per_atom": 59, "magnetic_order": "none"}, "notes_on_the_results": {"notes": ["Every transition is moved up by 1.18 eV, which makes the least direct gap 6.16 eV, as in HSE06. The band gap in HSE06 is 6.07 eV, and without phonons nothing is absorbed between the two.", "The transition across r²SCAN's least direct gap, at A, is forbidden or nearly so: its Kane energy 2|p|²/m is under 0.01 eV. The first transition at that point whose mean Kane energy is 1 eV or more lies 0.54 eV higher.", "The polarisations' onsets lie close together: their spread, from where one reaches 1 per μm to where all do, is 0.02 eV.", "Up to 13 eV, the mean ε₂, smoothed by 0.1 eV, has peaks of 4.1 at 7.9 eV, 4.7 at 8.7 eV and 5.1 at 10.6 eV."]}, "run_times": {"this_property": ["HSE06 single point with band energies (14 atoms, 18 k-points, bands at 2 k-points): 19 s on 16 vCPUs (Intel Xeon).", "r²SCAN single point with independent-particle optics (14 atoms, 72 k-points, 125 bands, k·p interpolation between the k-points): 70 s on 4 vCPUs (Intel Xeon).", "r²SCAN single point with independent-particle optics (14 atoms, 72 k-points, 1 k-point for the optics, 47 empty bands): 20 s on 4 vCPUs (Intel Xeon).", "Together these used 11 vCPU-minutes."]}}